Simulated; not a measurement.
{"material": "Al0.75Sc0.25N with La on 2.08% of the cation sites, stress-free", "wanted": "its permittivity, stiffness and piezoelectric constants", "series": ["Al0.75Sc0.25N with 1 X on cation sites, in a cell of 48 formula units, stress-free: the element X changes", "Wurtzites with 1 La on cation sites, in a cell of 48 formula units, stress-free: the host changes", "Al0.75Sc0.25N with n La on cation sites, in a cell of 48 formula units, stress-free: the number n changes"], "method": "Plane-wave PAW DFT in our DFT code, at 0 K, in a neutral periodic cell of 48 formula units, Al35Sc12LaN48, with a smooth cutoff centred at 570 eV (510 in HSE06). Structures were searched with the learned potential PET-MAD, and relaxed on the forces of r²SCAN+rVV10. The cations are in one fixed quasi-random arrangement. The cell's a and c are relaxed, and it keeps its hexagonal shape. Values in r²SCAN, PBEsol, LDA and HSE06 are each relaxed again in that functional, on its own lattice. Gaps are between the last filled and the first empty level on four k-points that include Γ, after a search for lower electronic states. Optical permittivities and Born charges are by perturbation theory, on k-points that our DFT code refines. The ions' harmonic response, the stiffness and the Berry phases are by finite differences on the k-point (¼, ¼, ¼), and in HSE06 on those four points.", "definitions": "Permittivities are relative and at fixed strain, stiffnesses are at fixed field, and piezoelectric constants are the proper ones. All are those of one domain, with no part from moving walls, hopping defects or a change of phase. Axis 3 is c, from a cation to the anion that it bonds along c, and the tensors are averaged about it. d33f = e33/C33 and e31f = e31 − e33·C13/C33 are a clamped film's, kt² = e33²/(e33² + ε₀·ε33·C33), and the sound speed is the longitudinal one at open circuit. The effective polar frequency is that at which one vibration with all the Born charges' strength would give the ions' part of the permittivity. The shifts are means along axis 3, for a field or a strain along it, and linearity is tested only there. Coordinations are Hoppe's effective ones.", "known_errors": ["Mean errors of r²SCAN+rVV10 against measurements at room temperature, with marks that were set beforehand: undoped wurtzites' stiffness, 5% on 15 values (mark 10%); undoped wurtzites' piezoelectric constants, 17% on 6 values (mark 20%); undoped wurtzites' static permittivity, 8% on 5 values (mark 15%); AlScN's stiffness, 5% on 14 values (mark 10%) and 8% on 6 changes with doping (mark 50%); AlScN's piezoelectric constants e, 10% on 11 values (mark 20%) and 22% on 2 changes with doping (mark 50%); AlScN's piezoelectric constants d, 13% on 7 values (mark 30%); d33 in wurtzite alloys other than AlScN, 57% on 4 values (mark 30%), which misses; their gain in d33, 37% on 6 changes with doping (mark 50%); AlN alloys' coupling, 36% on 7 values (mark 30%) and 65% on 2 changes with doping (mark 50%), which misses; AlN alloys' sound speed, 6% on 5 values (mark 7%) and 20% on 3 changes with doping (mark 50%); AlN alloys' static permittivity, 19% on 8 values (mark 20%); wurtzites' optical permittivity, 12% on 11 values (mark 10%) and 37% on 5 changes with doping (mark 50%), which misses.", "For AlN and its alloys alone, the sizes were off by these amounts: static permittivity −35 to +15% (9 values); constants e −13 to +24% (14 values); constants d −22 to +28% (9 values); coupling −4 to +94% (7 values); stiffness −16 to +14% (19 values); optical permittivity −6 to −3% (3 values).", "Most alloys' measured values are films' or resonators', and laboratories differ by up to about half, so that error may not all be the method's. Strained films, GaN's piezoelectric constants and hosts other than AlN, GaN and ZnO weren't checked against measurements.", "Against denser k-meshes, in three alloys, the semilocal permittivities, stiffnesses and e33 moved by 0.2% at most, and the shears' e by under 2%.", "In 8 polar cells VASP, along our DFT code's patterns of shifts, differed on average by 12.6% in the ions' part of ε33, 1.2% in e33 and 0.3% in C33.", "In 12 nitride alloys, the standard deviation between two or three quasi-random arrangements was 0 to 8% in e33, 1 to 12% in d33f and 0 to 5% in ε33."], "phases": {"wurtzite": {"static_permittivity_33": {"r²SCAN+rVV10": 12.56, "r²SCAN": 12.58, "PBEsol": 13.42, "LDA": 13.21, "HSE06": 12.4}, "static_permittivity_11": {"r²SCAN+rVV10": 9.51, "r²SCAN": 9.54, "PBEsol": 10.07, "LDA": 9.89, "HSE06": 9.31}, "optical_permittivity_33": {"r²SCAN+rVV10": 5.1, "r²SCAN": 5.08, "PBEsol": 5.59, "LDA": 5.53, "HSE06": 4.87}, "optical_permittivity_11": {"r²SCAN+rVV10": 4.93, "r²SCAN": 4.91, "PBEsol": 5.36, "LDA": 5.31, "HSE06": 4.71}, "e33_C_per_m2": {"r²SCAN+rVV10": 2.22, "r²SCAN": 2.15, "PBEsol": 2.34, "LDA": 2.46, "HSE06": 2.23}, "e31_C_per_m2": {"r²SCAN+rVV10": -0.7, "r²SCAN": -0.67, "PBEsol": -0.72, "LDA": -0.76, "HSE06": -0.69}, "e15_C_per_m2": {"r²SCAN+rVV10": -0.34, "r²SCAN": -0.32, "PBEsol": -0.35, "LDA": -0.37, "HSE06": -0.33}, "d33_pm_per_V": {"r²SCAN+rVV10": 14.5, "r²SCAN": 13.7, "PBEsol": 17.8, "LDA": 18.6, "HSE06": 14.6}, "d31_pm_per_V": {"r²SCAN+rVV10": -5.5, "r²SCAN": -5.2, "PBEsol": -6.7, "LDA": -7.0, "HSE06": -5.5}, "d15_pm_per_V": {"r²SCAN+rVV10": -3.5, "r²SCAN": -3.3, "PBEsol": -3.8, "LDA": -3.9, "HSE06": -3.3}, "d33f_pm_per_V": {"r²SCAN+rVV10": 8.89, "r²SCAN": 8.55, "PBEsol": 10.36, "LDA": 10.59, "HSE06": 8.99}, "e31f_C_per_m2": {"r²SCAN+rVV10": -1.83, "r²SCAN": -1.73, "PBEsol": -2.02, "LDA": -2.17, "HSE06": -1.83}, "thickness_coupling_kt2_percent": {"r²SCAN+rVV10": 15.1, "r²SCAN": 14.1, "PBEsol": 16.9, "LDA": 18.2, "HSE06": 15.4}, "C33_GPa": {"r²SCAN+rVV10": 250, "r²SCAN": 251, "PBEsol": 226, "LDA": 233, "HSE06": 248}, "C11_GPa": {"r²SCAN+rVV10": 317, "r²SCAN": 316, "PBEsol": 298, "LDA": 312, "HSE06": 319}, "C12_GPa": {"r²SCAN+rVV10": 145, "r²SCAN": 142, "PBEsol": 142, "LDA": 151, "HSE06": 144}, "C13_GPa": {"r²SCAN+rVV10": 127, "r²SCAN": 124, "PBEsol": 125, "LDA": 133, "HSE06": 127}, "C44_GPa": {"r²SCAN+rVV10": 98, "r²SCAN": 99, "PBEsol": 91, "LDA": 95, "HSE06": 100}, "sound_speed_along_c_km_per_s": {"r²SCAN+rVV10": 9.19, "r²SCAN": 9.18, "PBEsol": 8.84, "LDA": 8.93, "HSE06": 9.17}, "gap_eV": {"r²SCAN+rVV10": 3.63, "r²SCAN": 3.66, "PBEsol": 3.18, "LDA": 3.17, "HSE06": 4.54}, "lattice_constants_A": {"r²SCAN+rVV10": [3.234, 5.033], "r²SCAN": [3.237, 5.046], "PBEsol": [3.24, 5.024], "LDA": [3.216, 4.976], "HSE06": [3.236, 5.03]}, "what_explains_them_in_r²SCAN+rVV10": {"c_over_a": 1.556, "mean_u": 0.3905, "least_and_most_buckling_of_a_column_A": [0.34, 0.65], "volume_per_cation_site_A3": 22.79, "density_g_per_cm3": 3.483, "by_element": {"Al": {"coordination": 4.0, "bond_A": 1.905, "bader_charge_e": 2.49, "born_charge_11_33_e": [2.62, 2.74], "shift_against_N_pm_per_MV_per_cm": 0.26, "shift_against_N_pm_per_percent_of_strain": 0.98}, "Sc": {"coordination": 4.0, "bond_A": 2.077, "bader_charge_e": 1.88, "born_charge_11_33_e": [3.01, 3.26], "shift_against_N_pm_per_MV_per_cm": 0.45, "shift_against_N_pm_per_percent_of_strain": 2.27}, "La": {"coordination": 4.0, "bond_A": 2.307, "bader_charge_e": 1.78, "born_charge_11_33_e": [3.82, 3.87], "shift_against_N_pm_per_MV_per_cm": 0.32, "shift_against_N_pm_per_percent_of_strain": 1.41}, "N": {"coordination": 3.8, "bond_A": 1.935, "bader_charge_e": -2.33, "born_charge_11_33_e": [-2.74, -2.89]}}, "largest_shear_stress_that_the_held_shape_leaves_GPa": 0.6, "effective_polar_frequency_11_33_per_cm": [606, 500], "ions'_part_of_the_permittivity_33": {"linear": 7.46, "between fields of ±1 MV/cm": 7.45}, "with_the_ions_clamped": {"e33_C_per_m2": -0.52, "C33_GPa": 383}, "ions'_part_of_e33_C_per_m2": {"linear": 2.74, "between strains of ±0.5%": 2.74}}}}, "changes": {"from": "AlN with Sc on 25% of the cation sites, stress-free", "the wurtzite phase's static permittivity along c": {"r²SCAN+rVV10": 0.59, "r²SCAN": 0.6, "PBEsol": 0.62, "LDA": 0.63, "HSE06": 0.54, "methods_agree_on_the_sign": "yes"}, "the wurtzite phase's e33, in C/m²": {"r²SCAN+rVV10": -0.03, "r²SCAN": -0.02, "PBEsol": -0.02, "LDA": -0.03, "HSE06": -0.04, "methods_agree_on_the_sign": "yes"}, "the wurtzite phase's d33 with its plane clamped, in pm/V": {"r²SCAN+rVV10": -0.17, "r²SCAN": -0.11, "PBEsol": -0.19, "LDA": -0.25, "HSE06": -0.21, "methods_agree_on_the_sign": "yes"}, "the wurtzite phase's thickness coupling kt², in %": {"r²SCAN+rVV10": -1.0, "r²SCAN": -0.9, "PBEsol": -1.1, "LDA": -1.3, "HSE06": -1.2, "methods_agree_on_the_sign": "yes"}, "the wurtzite phase's C33, in GPa": {"r²SCAN+rVV10": 2, "r²SCAN": 0, "PBEsol": 2, "LDA": 3, "HSE06": 2, "methods_agree_on_the_sign": "too close to tell"}}, "r²SCAN+rVV10_structure_of_the_wurtzite_phase": {"cell_A": [[9.702, 0.0, 0.0], [0.0, 11.203, 0.0], [0.0, 0.0, 10.067]], "fractional_positions": {"Al": "0.9983 0.0060 0.0010; 0.1627 0.2496 0.0022; 0.9990 0.1628 0.2509; 0.1623 0.4025 0.2477; 0.9933 0.0010 0.5010; 0.1538 0.2531 0.5010; 0.9947 0.1686 0.7517; 0.1602 0.4123 0.7542; 0.9980 0.4903 0.9903; 0.1617 0.9257 0.2557; 0.9946 0.4943 0.5179; 0.1593 0.7549 0.5219; 0.9902 0.6626 0.7471; 0.1596 0.9252 0.7484; 0.3331 0.1743 0.2633; 0.5029 0.4122 0.2564; 0.5097 0.2502 0.4994; 0.3324 0.4943 0.0065; 0.5032 0.7487 0.9955; 0.5073 0.9231 0.2588; 0.5103 0.7520 0.5052; 0.5043 0.9136 0.7449; 0.8352 0.2468 0.9992; 0.6676 0.1631 0.2585; 0.6740 0.9987 0.5043; 0.8346 0.2490 0.5046; 0.6751 0.1638 0.7469; 0.8337 0.4135 0.7546; 0.6655 0.5018 0.9973; 0.8329 0.7522 0.9917; 0.8316 0.9255 0.2531; 0.6772 0.5026 0.5054; 0.8314 0.7524 0.5157; 0.6745 0.6698 0.7547; 0.8393 0.9186 0.7500", "Sc": "0.1617 0.7554 0.9733; 0.3310 0.9994 0.0095; 0.5040 0.2530 0.0017; 0.3327 0.9960 0.4821; 0.3293 0.1649 0.7360; 0.5046 0.4177 0.7399; 0.3370 0.6763 0.2388; 0.3266 0.4971 0.4831; 0.3376 0.6651 0.7428; 0.6721 0.9947 0.9946; 0.8308 0.4055 0.2443; 0.6647 0.6734 0.2421", "La": "0.0047 0.6665 0.2549", "N": "0.9991 0.0026 0.1930; 0.1664 0.2411 0.1943; 0.9961 0.1641 0.4410; 0.1426 0.4116 0.4358; 0.9971 0.0061 0.6892; 0.1468 0.2549 0.6882; 0.9987 0.1698 0.9427; 0.1687 0.4130 0.9429; 0.0091 0.4742 0.1738; 0.1822 0.7794 0.1747; 0.9980 0.6631 0.4903; 0.1444 0.9083 0.4431; 0.9978 0.4948 0.7062; 0.1526 0.7579 0.7143; 0.9835 0.6540 0.9427; 0.1551 0.9352 0.9326; 0.3351 0.0075 0.2301; 0.5024 0.2474 0.2121; 0.3304 0.1858 0.4550; 0.5191 0.4147 0.4484; 0.3334 0.9836 0.6901; 0.5162 0.2412 0.6877; 0.3243 0.1728 0.9440; 0.4993 0.4280 0.9454; 0.3307 0.4844 0.2048; 0.5015 0.7716 0.1825; 0.3306 0.6854 0.4593; 0.5203 0.9110 0.4452; 0.3168 0.4899 0.6866; 0.5187 0.7521 0.6915; 0.3447 0.6564 0.9549; 0.4972 0.9054 0.9316; 0.6657 0.0047 0.2033; 0.8314 0.2302 0.1884; 0.6723 0.1636 0.4478; 0.8351 0.4150 0.4542; 0.6721 0.9986 0.6961; 0.8339 0.2502 0.6933; 0.6790 0.1691 0.9335; 0.8280 0.4115 0.9456; 0.6542 0.4956 0.1850; 0.8232 0.7745 0.1764; 0.6734 0.6665 0.4511; 0.8344 0.9143 0.4452; 0.6847 0.5096 0.6943; 0.8321 0.7554 0.7023; 0.6683 0.6671 0.9458; 0.8509 0.9128 0.9355"}}, "run_times": ["one phase's search with PET-MAD, and its r²SCAN+rVV10 relaxations in our DFT code, 2 runs (96 atoms): 180 to 183 s each on 8 vCPUs (AMD EPYC).", "r²SCAN+rVV10 relaxations and responses to fields and strains, for 1 phase, in our DFT code (96 atoms): 717 s on 16 vCPUs (AMD EPYC).", "the phases relaxed again in r²SCAN, in our DFT code, with steps from PET-MAD (96 atoms): 45 s on 8 vCPUs (AMD EPYC).", "r²SCAN relaxations and responses to fields and strains, for 1 phase, in our DFT code (96 atoms): 470 s on 16 vCPUs (AMD EPYC).", "the phases relaxed again in PBEsol, in our DFT code, with steps from PET-MAD (96 atoms): 48 s on 8 vCPUs (AMD EPYC).", "PBEsol relaxations and responses to fields and strains, for 1 phase, in our DFT code (96 atoms): 380 s on 16 vCPUs (AMD EPYC).", "the phases relaxed again in LDA, in our DFT code, with steps from PET-MAD (96 atoms): 44 s on 8 vCPUs (AMD EPYC).", "LDA relaxations and responses to fields and strains, for 1 phase, in our DFT code (96 atoms): 272 s on 16 vCPUs (AMD EPYC).", "HSE06 relaxations and responses to fields and strains, for 1 phase, in our DFT code (96 atoms): 121 s on one H200."]}